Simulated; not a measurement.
{"formula": "Sc4MgAg5", "space_group": "P4/mmm", "property": "plasma frequency and Fermi velocity", "method": {"name": "r²SCAN", "program": "The DFT code and BoltzTraP2 26.3.1", "known_error": "In our tests on 28 metals, its plasma frequencies missed the measured ones by 13% in the median and were mostly too high, most of all in the magnets Fe and FeSn, at 1.7 and 2.6 times the measured."}, "notes": ["BoltzTraP2 interpolated the bands from 693 irreducible k-points. The sums over the Fermi surface are at 300 K, without spin–orbit coupling. The plasma frequency is Drude's, unscreened. All electrons are taken to have one mean free path λ, which isn't calculated. Correlations that make electrons heavier are left out."], "values": {"plasma_frequency_eV": 4.68, "rms_fermi_velocity_1e5_m_per_s": 5.04, "resistivity_times_mean_free_path_1e-16_ohm_m2": 12.2, "lowest_plasma_frequency_eV": 4.45, "highest_plasma_frequency_eV": 4.78, "resistivity_times_mean_free_path_along_best_axis_1e-16_ohm_m2": 11.6, "resistivity_times_mean_free_path_along_worst_axis_1e-16_ohm_m2": 13.6}, "structure": {"cell": {"a": 3.397, "c": 16.974}, "sites": [["Sc", "2g", 0, 0, 0.1966], ["Sc", "2g", 0, 0, 0.3988], ["Mg", "1a", 0, 0, 0], ["Ag", "1d", 0.5, 0.5, 0.5], ["Ag", "2h", 0.5, 0.5, 0.0969], ["Ag", "2h", 0.5, 0.5, 0.2971]], "relaxed_in": "r²SCAN", "starting_structure": "a calculated one from the Alexandria database"}, "ground_state": {"method": "r²SCAN", "program": "dft", "energy_above_hull_meV_per_atom": 11, "magnetic_order": "none"}, "notes_on_the_results": {"notes": ["The plasma frequency is 4.78 eV in the ab plane and 4.45 along c, with a root mean square of 4.68. On their own k-mesh, these sums have 0.65 states per eV and atom at the Fermi level.", "The resistivity times λ is 11.6 × 10⁻¹⁶ Ω m² in the ab plane and 13.6 along c, with a harmonic mean of 12.2."]}, "run_times": {"this_property": ["r²SCAN single point with band energies (10 atoms, 256 k-points, bands at 56 k-points): 22 s on 4 vCPUs (AMD EPYC).", "r²SCAN single point with band energies, 6 runs (10 atoms, 256 k-points): from 12 s (bands at 126 k-points) to 20 s (bands at 320 k-points) on 16 vCPUs (AMD EPYC), summing to 1.8 min.", "BoltzTraP2, band interpolation and Boltzmann transport, 4 runs (10 atoms, 8 bands): from 9 s (56 irreducible k-points) to 11 s (693 irreducible k-points) on 4 vCPUs (Intel Xeon), summing to 38 s.", "Together these used 32 vCPU-minutes."]}}